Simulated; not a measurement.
{"formula": "TiP2S6", "space_group": "P4_2/m", "property": "spin–orbit splittings at the band edges", "method": {"name": "r²SCAN with spin–orbit coupling", "program": "dft", "known_error": "In our tests on 11 semiconductors with no atom heavier than tellurium, r²SCAN's split-off energies were typically 5% under the measured ones (in Carrier and Wei, arXiv:cond-mat/0403409), while its gaps are usually too narrow, and its spin splittings have had only one test against measurement (Sakano et al., arXiv:1205.3005)."}, "notes": ["The bands, and so the gap, were made self-consistent with spin–orbit coupling, with no atom moved.", "The crystal has an inversion, which with time reversal keeps every level twofold, so no band's spins are split.", "The remaining notes are on the crystal's structure and ground state.", "The gap in r²SCAN is typically 20 to 30% too narrow, by our tests."], "values": {"r²SCAN_gap_without_the_coupling_eV": 1.21, "r²SCAN_gap_with_the_coupling_eV": 1.2, "valence_top_at": "Γ", "conduction_bottom_at": "M", "valence_spin_splitting_meV": 0, "valence_spin_splitting_coefficient_α_eV_Å": 0, "conduction_spin_splitting_meV": 0, "conduction_spin_splitting_coefficient_α_eV_Å": 0}, "structure": {"cell": {"a": 6.692, "c": 9.402}, "sites": [["Ti", "2e", 0, 0, 0.25], ["P", "4j", 0.051, 0.3391, 0], ["S", "4j", 0.1868, 0.8473, 0], ["S", "8k", 0.201, 0.2962, 0.1834]], "relaxed_in": "r²SCAN", "starting_structure": "a guess, made by putting other elements into another crystal's structure, and relaxing or resizing it with learned potentials"}, "ground_state": {"method": "r²SCAN", "program": "dft", "energy_above_hull_meV_per_atom": 81, "magnetic_order": "none"}, "notes_on_the_results": {"notes": ["Without the coupling, neither edge is a threefold level that lies clear of the other bands, so no split-off energy is given.", "The remaining notes are on the crystal's structure and ground state.", "The crystal lies 81 meV per atom above another structure of this formula, a measured one (COD 1528603) in space group Fdd2."]}, "run_times": {"this_property": ["r²SCAN+SOC single point with band energies (18 atoms, 36 k-points, with a search for the band edges over many further k-points): 11 s on 16 vCPUs (AMD EPYC)."]}}